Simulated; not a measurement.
{"film": "amorphous In–Ga–Zn oxide (In:Ga:Zn = 3:2:1)", "defect": "one added H", "method": "Plane-wave PAW DFT in VASP 6.6.1, with the potentials In_d, Ga_d_GW, Zn, O and H, at 450 eV, in a periodic amorphous cell of about 72 metal atoms, made self-consistent at the one k-point (¼, ¼, ¼). Each run begins with a rough one in PBEsol, which in a charged cell gives a BRMIX warning, as it starts from neutral atoms. Every run is a single point at a structure that r²SCAN relaxed in our DFT code, in a cell that a learned potential had quenched. A defect's structure is a minimum from a search about one site. It needn't be the lowest there, nor its charge the stable one. The cell has one defect for about 100 O, and a uniform background cancels any charge. Its O are matched to the perfect film's by the least movement, which also names any vacant site, and a distance from the defect is from the nearest of that site and its H. r²SCAN and LAK are meta-GGAs, and HSE06 is a screened hybrid. A quadrupole coupling, as NMR sees it, is C_Q = eQV_zz/h, where V_zz is the largest principal value in size of the electric field gradient at the nucleus, with the atoms at rest and no spin. η is that tensor's asymmetry, from 0 to 1, and near 1 the sign of C_Q means little. Q is 2.85783 for ²H, −25.58 for ¹⁷O, 772 for ¹¹⁵In, 107 for ⁷¹Ga and 122 for ⁶⁷Zn, in mb (Pyykkö, Mol. Phys. 116, 1328, 2018), the last good to 8%. The cores are frozen, so their polarisation is left out. The atoms described are any H, any hydroxyl's O, the nearest metal to any H on metal and, where electrons are trapped, the nearby metal or pair of metals whose spheres gain most s electrons in r²SCAN. Beside an H, those must also match the metals that hold the electrons in our DFT code. If that leaves no O or no metal, the most changed one is added, which is that within 4 Å whose 1s level the defect moves most, up or down. In, Ga and Zn count as bonded to O within 2.65, 2.35 and 2.5 Å, and to H within 2.45, 2.2 and 2.25, and H to O within 1.3.", "film's_making": "The film is modelled by 8 cubic, periodic and stoichiometric cells of 174 atoms, with no surface and no hydrogen of their own. A learned potential cooled each from a melt, at 10 K/ps from 1,900 to 700 K, at no pressure. r²SCAN relaxed the cells to zero pressure, though a cube keeps a shear stress of about 1 GPa, and aged them: it put a vacancy (neutral, and +2) or a proton at each O, or a hydride beside each metal atom, relaxed, undid that and relaxed again, and kept any form that was over 0.04 eV lower with no O–O or metal–metal bond. A wider search can still find lower ones. A sputtered or ALD film isn't made so, and its structure may differ.", "known_errors": "Against PySCF's r²SCAN with all electrons in 11 small molecules, the gradients at In, Ga and Zn were on average 10 to 12% too small with the usual potentials, and 2 to 4% with semicore ones, which free the next s and p shells. With either they were about 4% too small at O, and 3% too large at H. In four cells of amorphous InGaZnO₄, semicore potentials raised In's by 10%, Ga's by 9% and Zn's by 4%. No value here is corrected for that. In five defects' cells with the usual potentials, a cutoff of 600 eV or four k-points moved an element's in r²SCAN by under 1% on average. No larger cell was tried, and no second code has repeated a film.", "lab_check": "Against seven measured couplings of Zn, Ga and O in crystalline oxides and hydroxides, r²SCAN's median miss was 20%, which misses our bar of 15%, LAK's 20% and HSE06's 18%. r²SCAN's were 20 to 26% too small at three Ga, 43% at the one Zn, and up to 17% too large at three O. With semicore potentials, which we tried afterwards, its median miss was 18%. We found none at In or H, or in a film.", "series": "Quadrupole couplings: added H atoms in amorphous In–Ga–Zn oxide (In:Ga:Zn = 3:2:1)", "cell": {"name": "cell 1, site 159", "atoms_with_no_defect": "In36 Ga24 Zn12 O102", "side_Å": 13.07, "film's_density_g/cm³": 6.15}, "charge": "+1", "hydrogen_is": "a hydroxyl", "atoms_within_4_Å_of_the_defect_or_described_below,_by_their_numbers_in_this_cell,_xyz_in_Å": "H 174: 0.00 0.00 0.00; O 152: -0.52 -0.66 -0.52; O 92: 0.69 1.07 1.19; In 15: -2.24 -0.61 0.77; In 27: 0.88 -2.34 -0.67; Ga 37: 2.25 0.00 1.37; O 168: 1.00 1.75 -1.71; O 138: 1.65 -1.73 1.14; Ga 42: 0.87 2.50 -0.05; Zn 65: -0.05 0.35 -2.67; O 107: 1.35 -1.06 -2.50; O 159: -1.69 0.46 2.51; O 88: -2.87 1.38 0.01; O 147: 3.26 0.52 -0.03; Ga 45: -0.10 1.53 2.93; O 93: -1.49 -2.20 2.27; In 24: 2.87 0.41 -2.14; O 128: -1.76 -0.41 -3.19; O 126: -3.08 -1.91 -0.61; O 110: -0.51 3.73 -0.06; Ga 57: -2.39 -1.89 -2.23; O 156: -0.40 -3.87 0.03; Ga 41: -0.90 -1.09 3.72", "nuclei": [{"nucleus": "²H of atom 174", "is": "a hydroxyl's H", "neighbours_(and_how_many_O_each_metal_has)": "nearest O at 0.985 and 1.75 Å; its O has In at 2.15 Å (6 O), In at 2.19 Å (5 O), Zn at 2.42 Å (5 O)", "C_Q_MHz": {"r²SCAN": 0.232, "LAK": 0.231, "HSE06": 0.233}, "η": {"r²SCAN": 0.07, "LAK": 0.07, "HSE06": 0.07}}, {"nucleus": "¹⁷O of atom 152", "is": "a hydroxyl's O", "neighbours_(and_how_many_O_each_metal_has)": "In at 2.15 Å (6 O), In at 2.19 Å (5 O), Zn at 2.42 Å (5 O); H at 0.985 Å", "from_the_defect_Å": 0.98, "in_the_perfect_film": "Ga at 2.01 Å (5 O), In at 2.12 Å (5 O), In at 2.12 Å (5 O), Zn at 2.15 Å (5 O)", "moved_from_there_Å": 0.6, "in_the_perfect_film_in_r²SCAN": {"C_Q_MHz": 1.84, "η": 0.24}, "C_Q_MHz": {"r²SCAN": -4.96, "LAK": -5.29, "HSE06": -4.94}, "η": {"r²SCAN": 0.73, "LAK": 0.62, "HSE06": 0.79}}, {"nucleus": "⁷¹Ga of atom 57", "is": "the most changed metal within 4 Å", "neighbours": "O at 1.77, 1.85, 1.87 and 1.89 Å; nearest metal Zn at 2.78 Å", "from_the_defect_Å": 3.78, "in_the_perfect_film": "O at 1.81, 1.94, 1.95, 1.95 and 2.01 Å; nearest metal Zn at 2.83 Å", "moved_from_there_Å": 0.25, "in_the_perfect_film_in_r²SCAN": {"C_Q_MHz": 22.8, "η": 0.93}, "C_Q_MHz": {"r²SCAN": -28.8, "LAK": -28.8, "HSE06": -30.1}, "η": {"r²SCAN": 0.22, "LAK": 0.23, "HSE06": 0.23}}], "other_atoms_within_4_Å": {"columns": "the atom (and its neighbours), its distance from the defect in Å, C_Q in MHz in the perfect film in r²SCAN, the same here in r²SCAN, LAK and HSE06, and η here in r²SCAN", "rows": ["O 92 (Ga3) 1.75 5.40 4.72 4.53 4.84 0.42", "In 15 (6 O, was 5 O) 2.45 -291 -234 -233 -247 0.20", "In 27 (5 O) 2.59 -153 -215 -211 -226 0.87", "Ga 37 (4 O) 2.63 -14.2 -16.3 -16.3 -17.0 0.03", "O 168 (In2GaZn) 2.64 -3.07 -3.14 -2.91 -3.28 0.33", "O 138 (In2Ga) 2.65 5.26 5.42 4.97 5.71 0.18", "Ga 42 (4 O) 2.65 -11.6 -12.9 -13.0 -13.5 0.99", "Zn 65 (5 O) 2.69 17.6 19.4 19.9 19.7 0.60", "O 107 (In3Zn) 3.04 2.08 1.85 1.76 1.97 0.64", "O 159 (In2Ga2) 3.06 3.25 3.32 3.08 3.51 0.66", "O 88 (In4) 3.18 -1.82 -2.11 -1.95 -2.27 0.92", "O 147 (In2Ga) 3.30 4.85 4.85 4.45 5.05 0.76", "Ga 45 (5 O) 3.30 -10.4 -13.4 -13.4 -13.8 0.60", "O 93 (In3Ga) 3.49 -1.73 1.73 1.64 -1.83 0.99", "In 24 (6 O) 3.60 -74 54 52 56 0.77", "O 128 (Ga2Zn2) 3.66 -2.46 -3.07 -2.88 -3.22 0.85", "O 126 (InGaZn) 3.67 4.08 -5.04 -4.74 -5.20 0.91", "O 110 (In2Ga) 3.77 5.11 5.19 4.86 5.42 0.35", "O 156 (In3) 3.89 4.64 4.68 4.23 4.98 0.27", "Ga 41 (5 O) 3.98 20.4 20.9 21.1 21.5 0.43"]}, "run_times": ["r²SCAN ground state, with core levels and field gradients, in VASP, 2 runs (174 to 175 atoms): 734 to 968 s each on 16 vCPUs (AMD EPYC).", "LAK ground state, with core levels and field gradients, in VASP (175 atoms): 1,047 s on 16 vCPUs (AMD EPYC).", "HSE06 ground state, with core levels and field gradients, in VASP (175 atoms): 3,317 s on 16 vCPUs (Intel Xeon)."]}